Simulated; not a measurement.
{"formula": "CsLa(CO3)2", "space_group": "C2/c", "property": "elastic stiffness", "method": {"name": "r²SCAN, from the stresses under strains of about 1% with the atoms relaxed, at 0 K", "program": "dft", "known_error": "In our tests of r²SCAN on semiconductors and insulators without moments, the bulk modulus was typically 6% from the measured one (167 crystals), and the shear modulus 4%, mostly too high (57)."}, "notes": ["The constants are the independent ones, in Voigt's notation, with x along a and y in the plane of a and b.", "The first three moduli are a polycrystal's, as Hill's means of Reuss's and Voigt's bounds, and they give the sound speeds and the Debye temperature. The hydrostatic bulk modulus is a single crystal's, in the limit of zero pressure. The minimum conductivity is Cahill's estimate of what vibrations alone would carry in the same solid fully disordered, at high temperature, and isn't the crystal's.", "An elastically stable crystal can still have unstable vibrations.", "The remaining notes are on the crystal's structure and ground state.", "The gap in r²SCAN is typically 20 to 30% too narrow, by our tests."], "caution": "Some of these results are doubtful; see the notes after them.", "values": {"bulk_modulus_GPa": 51.3, "shear_modulus_GPa": 20.5, "young_modulus_GPa": 54.2, "poisson_ratio": 0.32, "elastically_stable": true, "elastic_constants_GPa": {"C11": 96.8, "C12": 76.8, "C13": 27.2, "C22": 93.7, "C23": 22.7, "C33": 65.0, "C44": 11.7, "C55": 17.3, "C66": 56.2, "C15": 7.0, "C25": -0.5, "C35": 9.7, "C46": -1.1}, "density_g_per_cm3": 4.11, "hydrostatic_bulk_modulus_GPa": 46.1, "bulk_modulus_bounds_GPa": [46.1, 56.5], "shear_modulus_bounds_GPa": [15.3, 25.6], "universal_anisotropy_index": 3.6, "bulk_over_shear_modulus": 2.51, "young_moduli_along_x_y_z_GPa": [30.3, 30.3, 53.3], "linear_compressibilities_along_x_y_z_per_TPa": [3.85, 4.15, 13.7], "longitudinal_sound_speed_km_per_s": 4.37, "transverse_sound_speed_km_per_s": 2.23, "mean_sound_speed_km_per_s": 2.5, "debye_temperature_K": 296, "minimum_lattice_thermal_conductivity_W_per_m_K": 0.78}, "structure": {"cell": {"a": 9.294, "b": 9.745, "c": 7.517, "beta": 111.71}, "sites": [["Cs", "4e", 0, 0.1088, 0.25], ["La", "4e", 0, 0.604, 0.25], ["C", "8f", 0.2236, 0.3809, 0.2483], ["O", "8f", 0.0896, 0.3838, 0.1069], ["O", "8f", 0.1775, 0.2123, 0.7398], ["O", "8f", 0.2499, 0.0246, 0.6247]], "relaxed_in": "r²SCAN", "starting_structure": "a calculated one from the Alexandria database"}, "ground_state": {"method": "r²SCAN", "program": "dft", "energy_above_hull_meV_per_atom": 7, "magnetic_order": "none"}, "notes_on_the_results": {"notes": ["The crystal is so anisotropic that its polycrystal's shear modulus, and what follows from that, is only a rough guide.", "The remaining notes are on the crystal's structure and ground state.", "The crystal lies 7 meV per atom above another structure of this formula, one built by analogy with a form of CsPrC₂O₆, in space group P-1."]}, "run_times": {"this_property": ["r²SCAN relaxation in a fixed cell for the elastic constants, 9 runs (20 atoms, 63 k-points): from 9 s (5 steps) to 40 s (7 steps) on 16 vCPUs, summing to 2.4 min."]}}